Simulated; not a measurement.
{"formula": "Ra3CoTa2O9", "space_group": "P-3m1", "property": "band gap", "method": {"name": "HSE06, without phonons or spin–orbit coupling, but for the values that name the coupling", "program": "dft", "known_error": "In our tests on 44 magnetic insulators of 3d metals, HSE06 missed the measured gap, mostly an edge of absorption, by 0.7 eV on average, and was usually too wide."}, "notes": ["Whether the gap is direct is judged in the zone of the magnetic cell, which is twice as large as the crystal's primitive cell and folds its bands.", "Excitations within a partly filled d shell can absorb light far below this gap.", "That is with the moments along c, and is only an estimate, since a magnet's band edges may be other states in the two methods.", "The remaining notes are on the crystal's structure and ground state.", "Nearly all the compounds of Ra from which the hull is built are copies of like elements' compounds, so a missing competing phase is likelier than usual.", "r²SCAN+U can choose the wrong magnetic order, or give one to a crystal that really has none."], "caution": "The crystal's structure or ground state is in some doubt; see the notes after the results.", "values": {"band_gap_eV": 4.01, "gap_type": "indirect", "least_direct_gap_eV": 4.24, "band_gap_with_spin_orbit_eV": 4.0, "sizes_of_the_largest_moments_within_atomic_spheres_μB": {"Co": 2.69}}, "structure": {"cell": {"a": 5.859, "c": 7.212}, "sites": [["Ra", "1a", 0, 0, 0], ["Ra", "2d", "1/3", "2/3", 0.338], ["Co", "1b", 0, 0, 0.5], ["Ta", "2d", "1/3", "2/3", 0.8256], ["O", "3e", 0.5, 0, 0], ["O", "6i", 0.1741, 0.8259, 0.6783]], "relaxed_in": "r²SCAN+U (U = 2.3 eV on Co)", "starting_structure": "a guess, made by putting other elements into another crystal's structure, with its cell estimated from like compounds, by learned potentials and a fit to DFT's volumes"}, "ground_state": {"method": "r²SCAN+U", "program": "dft", "energy_above_hull_meV_per_atom": 0, "band_gap_eV": 3.06, "band_gap_with_spin_orbit_eV": 3.05, "magnetic_order": "antiferromagnetic", "kind_of_order_is_decided_in_this_method": false}, "notes_on_the_results": {"notes": ["The gap with spin–orbit coupling is HSE06's, less the 0.01 eV that the coupling takes from the gap in r²SCAN+U on this structure.", "The remaining notes are on the crystal's structure and ground state.", "The magnetic order is undecided, since the lowest states are too close to rank with confidence.", "The gap depends on the order: in r²SCAN+U and on the same k-points, another state, with a net moment of 3.0 μB per formula unit, has a gap that is 0.28 eV narrower."]}, "run_times": {"this_property": ["HSE06 single point with band energies (30 atoms, 12 k-points, bands at 3 k-points, spin-polarised): 40 s on 32 vCPUs (AMD EPYC)."]}}